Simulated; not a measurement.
{"formula": "K3PdCl5", "space_group": "P4/mbm", "property": "orbital make-up of the electronic states", "method": {"name": "r²SCAN+rVV10, with Löwdin's projections of the states", "program": "our DFT code", "known_error": "In our tests on 61 crystals, our DFT code and VASP agreed within 0.05 eV on a centre and 1 point on a share nine times in ten, but another choice of orbitals often changes a share by 10 to 60% of itself, and typically moves a centre by 0.1 eV, or by 0.3 for an early metal's d and 0.7 for a metal's p."}, "notes": ["Our DFT code projects the states on free atoms' orbitals, made orthogonal by Löwdin's method, and our own script averages over energy, so counts and shares are approximate.", "A shell's centre is the mean energy of the middle 80% of its filled states, over all its element's atoms, and its marks are the means around their 10% and 90% points. Its count includes its share of the bonds, so a formally empty shell has one too.", "Energies are from the valence-band top, and states are counted down to −12 eV, or −17 for K 3p and Cl 3p. A shell may have gaps between its marks, so its centre is a mean and needn't be a level. Weight in a distant band can pull a mark far out, and the centre too.", "The shares of the highest filled and the lowest empty state are means over any states that are degenerate with them. Those within 0.3 eV can differ, since a flatter band nearby can outweigh that state.", "The rest of the states lies in shells that aren't named, such as most elements' outer s, or in no orbital, as between the atoms. Most metals' empty p shells aren't projected on, so their neighbours' counts and shares take in part of that weight.", "The remaining notes are on the crystal's structure and ground state.", "In our tests on compounds of Rh, Ir, Pd, Pt or Au with oxygen or a halogen, the gap in r²SCAN+rVV10 was typically 30 to 50% narrower than HSE06's, which may itself be too wide."], "values": {"filled_shells": {"K 3p": {"electrons_per_atom": 6.0, "centre_eV": -12.05, "lower_mark_eV": -12.5, "upper_mark_eV": -11.7}, "Pd 4d": {"electrons_per_atom": 8.8, "centre_eV": -1.68, "lower_mark_eV": -4.4, "upper_mark_eV": -0.2}, "Cl 3p": {"electrons_per_atom": 5.6, "centre_eV": -2.0, "lower_mark_eV": -4.0, "upper_mark_eV": -0.5}}, "shares_within_0.3_eV_of_the_valence_band_top_percent": {"Cl 3p": 56, "Pd 4d": 43, "the rest": 1}, "shares_within_0.3_eV_of_the_conduction_band_bottom_percent": {"Cl 3p": 48, "Pd 4d": 44, "the rest": 7}, "shares_of_the_highest_filled_state_percent": {"Cl 3p": 68, "Pd 4d": 31, "the rest": 1}, "shares_of_the_lowest_empty_state_percent": {"Cl 3p": 46, "Pd 4d": 45, "the rest": 9}}, "structure": {"cell": {"a": 8.11, "c": 7.376}, "sites": [["K", "2a", 0, 0, 0], ["K", "4h", 0.1597, 0.6597, 0.5], ["Pd", "2d", 0, 0.5, 0], ["Cl", "2b", 0, 0, 0.5], ["Cl", "8k", 0.3561, 0.8561, 0.2171]], "relaxed_in": "r²SCAN+rVV10", "starting_structure": "a calculated one from the Alexandria database"}, "ground_state": {"method": "r²SCAN+rVV10", "program": "our DFT code", "energy_above_hull_meV_per_atom": 33, "magnetic_order": "none"}, "notes_on_the_results": {"notes": ["The highest energy at which K 3p holds most of the states is −11.46 eV, and the next band begins 6.80 eV above that."]}, "run_times": {"this_property": ["Our DFT code, r²SCAN+rVV10 single point with density of states (18 atoms, 36 k-points, 392-point k-mesh for the density of states): 24 s on 16 vCPUs (Intel Xeon)."]}}